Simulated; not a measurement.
{"formula": "MgAl2(AsO4)2(OH)2·8H2O", "space_group": "P-1", "property": "band gap under pressure", "method": {"name": "r²SCAN, from cells of slightly less and more volume with the shape and atoms relaxed, at 0 K", "program": "dft", "known_error": "In our tests of r²SCAN on nine mostly stiff crystals without moments, the gap's dE/d ln V was on average 1.0 eV from the measured one and its dE/dP 7 meV per GPa, though a soft crystal's error per GPa can be many times that."}, "notes": ["The remaining notes are on the crystal's structure and ground state.", "The gap in r²SCAN is typically 20 to 30% too narrow, by our tests."], "values": {"gap_slope_with_pressure_meV_per_GPa": 84.2, "gap_slope_with_log_volume_eV": -4.63, "least_direct_gap_slope_with_log_volume_eV": -4.85, "hydrostatic_bulk_modulus_GPa": 54.9}, "structure": {"cell": {"a": 5.381, "b": 6.982, "c": 10.35, "alpha": 97.6, "beta": 101.93, "gamma": 110.14}, "sites": [["Mg", "1a", 0, 0, 0], ["Al", "1f", 0.5, 0, 0.5], ["Al", "1h", 0.5, 0.5, 0.5], ["H", "2i", 0.0628, 0.585, 0.2588], ["H", "2i", 0.0933, 0.6492, 0.8193], ["H", "2i", 0.183, 0.671, 0.5124], ["H", "2i", 0.1927, 0.3955, 0.9492], ["H", "2i", 0.3147, 0.9426, 0.2046], ["H", "2i", 0.3141, 0.4046, 0.1014], ["H", "2i", 0.3403, 0.5037, 0.722], ["H", "2i", 0.4158, 0.3127, 0.6751], ["H", "2i", 0.4743, 0.9974, 0.8804], ["As", "2i", 0.0169, 0.9268, 0.6664], ["O", "2i", 0.1055, 0.5103, 0.8069], ["O", "2i", 0.1033, 0.9052, 0.828], ["O", "2i", 0.1295, 0.3134, 0.4366], ["O", "2i", 0.1876, 0.9356, 0.3496], ["O", "2i", 0.2441, 0.3139, 0.0121], ["O", "2i", 0.3095, 0.061, 0.6272], ["O", "2i", 0.329, 0.9547, 0.113], ["O", "2i", 0.3731, 0.7157, 0.5085], ["O", "2i", 0.4808, 0.4686, 0.6866]], "relaxed_in": "r²SCAN", "starting_structure": "a measured one from the Crystallography Open Database"}, "ground_state": {"method": "r²SCAN", "program": "dft", "energy_above_hull_meV_per_atom": 0, "band_gap_eV": 5.04, "magnetic_order": "none"}, "notes_on_the_results": {"notes": ["With 2% less and more volume (steps of 0.02 in ln V), and the shape and atoms relaxed, the pressure changes by +1.16 and −1.03 GPa, which is a bulk modulus of 54.9 GPa. Each 1% of volume changes a by 0.19%, b by 0.33% and c by 0.36%, and the angles too.", "The r²SCAN gap changes by +94 meV when squeezed and by −91 meV when stretched, so dE/d ln V is −4.63 eV and dE/dP is 84.2 meV per GPa.", "The least direct gap changes by +98 meV when squeezed and by −96 meV when stretched, so its dE/d ln V is −4.85 eV and its dE/dP is 88.2 meV per GPa."]}, "run_times": {"this_property": ["r²SCAN relaxation in a fixed cell, 9 runs (41 atoms, 126 k-points): from 16 s (1 step) to 68 s (7 steps) on 16 vCPUs (AMD EPYC), summing to 6.4 min.", "r²SCAN single point with band energies, 3 runs (41 atoms, 30 k-points, bands at 36 k-points): 9 to 10 s each on 16 vCPUs (AMD EPYC), summing to 29 s.", "Together these used 1.8 vCPU-hours."]}}